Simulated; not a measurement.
{"formula": "HfPdGe", "space_group": "P2_1/m", "property": "orbital make-up of the electronic states", "method": {"name": "r²SCAN, with Löwdin's projections of the states", "program": "our DFT code", "known_error": "In our tests on 61 crystals, our DFT code and VASP agreed within 0.05 eV on a centre and 1 point on a share nine times in ten, but another choice of orbitals often changes a share by 10 to 60% of itself, and typically moves a centre by 0.1 eV, or by 0.3 for an early metal's d and 0.7 for a metal's p."}, "notes": ["Our DFT code projects the states on free atoms' orbitals, made orthogonal by Löwdin's method, and our own script averages over energy, so counts and shares are approximate.", "A shell's centre is the mean energy of the middle 80% of its filled states, over all its element's atoms, and its marks are the means around their 10% and 90% points. Its count includes its share of the bonds, so a formally empty shell has one too.", "Energies are from the Fermi level, and states are counted down to −12 eV, or −17 for Hf 5d, Ge 4s and Ge 4p. A shell may have gaps between its marks, so its centre is a mean and needn't be a level. Weight in a distant band can pull a mark far out, and the centre too.", "Densities of states are of both spins, and are converged to about 5%, except beside narrow peaks and in dips. Those at the Fermi level are averaged over about 0.1 eV, so beside a steep edge they take in its tail.", "The rest of the states lies in shells that aren't named, such as most elements' outer s, or in no orbital, as between the atoms. Most metals' empty p shells aren't projected on, so their neighbours' counts and shares take in part of that weight.", "These states are calculated without spin–orbit coupling, which would split Hf 5d."], "structure": {"cell": {"a": 6.674, "b": 3.942, "c": 11.473, "beta": 90.07}, "sites": [["Hf", "2e", 0.0304, 0.25, 0.2078], ["Hf", "2e", 0.533, 0.25, 0.122], ["Hf", "2e", 0.6619, 0.25, 0.4209], ["Pd", "2e", 0.0029, 0.25, 0.5911], ["Pd", "2e", 0.142, 0.25, 0.9587], ["Pd", "2e", 0.6275, 0.25, 0.7058], ["Ge", "2e", 0.2511, 0.25, 0.4158], ["Ge", "2e", 0.2615, 0.25, 0.75], ["Ge", "2e", 0.7493, 0.25, 0.9156]], "relaxed_in": "r²SCAN", "starting_structure": "a calculated one from the Materials Project"}, "values": {"filled_shells": {"Hf 5d": {"electrons_per_atom": 3.0, "centre_eV": -2.89, "lower_mark_eV": -7.5, "upper_mark_eV": -0.7}, "Pd 4d": {"electrons_per_atom": 9.2, "centre_eV": -4.08, "lower_mark_eV": -5.7, "upper_mark_eV": -2.1}, "Ge 4s": {"electrons_per_atom": 1.3, "centre_eV": -9.79, "lower_mark_eV": -10.9, "upper_mark_eV": -4.8}, "Ge 4p": {"electrons_per_atom": 3.1, "centre_eV": -3.79, "lower_mark_eV": -6.3, "upper_mark_eV": -1.2}}, "states_at_the_fermi_level_per_eV_per_atom": 0.21, "mean_states_per_eV_per_atom_in_ranges_from_the_fermi_level": {"−1.5 to 0 eV": 0.43, "−0.3 to 0 eV": 0.24, "0 to 0.3 eV": 0.23, "0 to 1.5 eV": 0.49}, "shares_at_the_fermi_level_percent": {"Hf 5d": 59, "Pd 4d": 20, "Ge 4p": 15, "Ge 4s": 1, "the rest": 5}, "states_at_the_fermi_level_per_eV_per_atom_of_its_element": {"Hf 5d": 0.38, "Pd 4d": 0.13, "Ge 4s": 0.007, "Ge 4p": 0.097}}, "ground_state": {"method": "r²SCAN", "program": "our DFT code", "energy_above_hull_meV_per_atom": 0, "magnetic_order": "none"}, "notes_on_the_results": {"notes": ["Within 1.5 eV of the Fermi level the density of states, per eV and atom and averaged over about 0.1 eV, is highest (0.76) at the lower end of that range. Within 1.5 eV of the Fermi level it is lowest (0.18) at −0.50 eV."]}, "run_times": {"this_property": ["Our DFT code, r²SCAN single point with density of states (18 atoms, 162 k-points, 1,020-point k-mesh for the density of states): 2.0 min on 16 vCPUs (AMD EPYC)."]}}